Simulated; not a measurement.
{"formula": "LiAcNpO5", "space_group": "C2/c", "property": "effective masses", "method": {"name": "r²SCAN without spin–orbit coupling or phonons, as the bare bands' conductivity masses, averaged over each edge's carriers at 300 K", "program": "The DFT code and BoltzTraP2 26.3.1"}, "notes": ["A carrier's mass is the harmonic mean over directions.", "The distance to the next band is the least at one k-point, among the states within 0.1 eV of the edge.", "The moments are held in their order, which a real crystal may have lost at 300 K. Another order, even of nearly the same energy, can halve or double a heavy mass.", "Values are capped at 50 mₑ. A heavier mass is only rough, and the interpolation's noise can make it far too light.", "In reality an actinide's 5f bands are much changed by spin–orbit coupling and by correlation, which are left out, so the figures for any edge that is made of them are only a rough guide.", "Coordinates of k are in the reciprocal axes of the conventional cell.", "The remaining notes are on the crystal's structure and ground state.", "A partly filled 5f shell has several states in r²SCAN, and a calculation can end in one that is up to 0.1 eV per atom above the lowest, with another gap and another ranking of the magnetic orders.", "The ground state's moments on neptunium are the spins alone, without the orbital moments that spin–orbit coupling brings. The real moments on neptunium, and their order, may be quite different, or they may vanish.", "r²SCAN puts the filled 5f levels of neptunium too high and the empty ones too low, so the real gap may be much wider than r²SCAN's, as it was by 1.5 to 2 eV in our tests of three dioxides.", "With spin–orbit coupling a gap in r²SCAN is usually too narrow, so it needn't be nearer the real one than the gap without.", "r²SCAN can choose the wrong magnetic order, or give one to a crystal that really has none."], "caution": "Some of these results are doubtful; see the notes after them.", "structure": {"cell": {"a": 6.866, "b": 9.67, "c": 7.848, "beta": 111.66}, "sites": [["Li", "4e", 0, 0.3123, 0.25], ["Ac", "4e", 0, 0.6638, 0.25], ["Np", "4a", 0, 0, 0], ["O", "4e", 0, 0.9182, 0.25], ["O", "8f", 0.0999, 0.1952, 0.0939], ["O", "8f", 0.196, 0.4512, 0.4221]], "relaxed_in": "r²SCAN", "starting_structure": "a calculated one from the Alexandria database"}, "values": {"electron_mass_mₑ": 5.1, "electron_masses_by_direction_mₑ": {"along c": 1.8, "along b": "over 50", "normal to the bc plane": "over 50"}, "electron_density_of_states_mass_mₑ": 13, "effective_density_of_conduction_states_at_300_K_per_cm3": 1.1e+21, "conduction_bottom_at": "zone-boundary point k = (0.5, 0.5, 0)", "distance_to_the_next_conduction_band_of_its_spin_eV": 0.03, "hole_mass_mₑ": "over 50", "hole_masses_by_direction_mₑ": {"at 3° from c": "over 50", "at 3° from the normal to the bc plane": "over 50", "along b": "over 50"}, "hole_density_of_states_mass_mₑ": 37, "effective_density_of_valence_states_at_300_K_per_cm3": 5.6e+21, "valence_top_at": "zone-boundary point k = (0, 1, 0.5)", "distance_to_the_next_valence_band_of_its_spin_eV": 0.5}, "ground_state": {"method": "r²SCAN", "program": "dft", "energy_above_hull_meV_per_atom": 0, "magnetic_order": "antiferromagnetic"}, "notes_on_the_results": {"notes": ["Electrons, whose edge lies at the zone-boundary point k = (0.5, 0.5, 0): 1.78 mₑ along c, 63 along b and 81 normal to the bc plane, with a harmonic mean of 5.10. Their density-of-states mass, with all bands and valleys, is 12.6 mₑ. At the edge's own wavevector, the next band of its spin lies 0.13 eV higher. Among the states within 0.1 eV of the edge, that vertical distance falls to about 0.03 eV.", "Holes, whose edge lies at the zone-boundary point k = (0, 1, 0.5): 160 mₑ at 3° from c, 1100 at 3° from the normal to the bc plane and 1600 along b, with a harmonic mean of 380. Their density-of-states mass, with all bands and valleys, is 36.8 mₑ. At the edge's own wavevector, the next band of its spin lies 0.64 eV lower. Among the states within 0.1 eV of the edge, that vertical distance falls to about 0.50 eV.", "HSE06 puts the conduction bottom at Γ, so the electrons' masses may differ from these.", "HSE06 puts the valence top at zone-boundary point k = (0, 1, 0), so the holes' masses may differ from these.", "The gap of these bands, 1.98 eV, is well under HSE06's, 3.86, so their edges may be other states than the real ones, or have other shapes."], "on_the_method": {"known_error": "We have no test on magnets or on bands as narrow as its electrons' and holes', whose masses depend strongly on the functional, and whose real carriers often hop as small polarons."}}, "run_times": {"this_property": ["r²SCAN single point with band energies, 5 runs (16 atoms, 160 k-points, spin-polarised): from 41 s (bands at 123 k-points) to 2.9 min (bands at 320 k-points) on 16 vCPUs, summing to 8.8 min.", "BoltzTraP2, band interpolation and Boltzmann transport (16 atoms, 12 bands, 391 irreducible k-points): 7 s on 4 vCPUs (AMD EPYC).", "Together these used 2.4 vCPU-hours."]}}